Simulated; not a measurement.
{"formula": "NaTlB2Cl8", "space_group": "R-3", "property": "relaxed structure and formation energy", "method": {"name": "r²SCAN+rVV10", "program": "our DFT code"}, "notes": ["A learned potential took the relaxation's first steps, and DFT finished it. No distortion of lower symmetry was looked for, except any that an order of spins or orbitals brings, so the crystal may be unstable against one.", "The values with spin–orbit coupling rest on a further run, with no atom moved. All the others leave it out. In our tests on six compounds, our DFT code and VASP differed by 0.01 eV per atom on average in the coupling's effect on the formation energy.", "The hull is built from a list of measured and predicted phases of these elements, in the same method. Most of those were relaxed by a learned potential and then loosely by DFT, which in a few left the potential's cell as it was.", "Without spin–orbit coupling, which lowers free atoms of Tl, Pb, Bi and Po, the cohesive energy is too high.", "A label such as Cl1 counts that element's sites, in the structure's order.", "The formation energy is relative to bcc Na, hcp Tl, α-rhombohedral B and Cl₂ molecules.", "Our list of phases has no other structure of this formula, so none was compared.", "Without spin–orbit coupling, the gap in r²SCAN+rVV10 of a halide of Tl or Pb is typically about 10% too narrow.", "With spin–orbit coupling a gap in r²SCAN+rVV10 is usually too narrow, so it needn't be nearer the real one than the gap without."], "structure": {"cell": {"a": 6.024, "c": 26.328}, "sites": [["Na", "3a", 0, 0, 0], ["Tl", "3b", 0, 0, 0.5], ["B", "6c", 0, 0, 0.2462], ["Cl", "6c", 0, 0, 0.176], ["Cl", "18f", 0.0266, 0.3045, 0.2696]], "relaxed_in": "r²SCAN+rVV10", "before_relaxation": {"source": "a calculated one from the Alexandria database", "space_group": "R-3", "cell": {"a": 6.213, "c": 27.815}, "sites": [["Na", "3a", 0, 0, 0], ["Tl", "3b", 0, 0, 0.5], ["B", "6c", 0, 0, 0.2483], ["Cl", "6c", 0, 0, 0.1814], ["Cl", "18f", 0.0272, 0.2969, 0.2701]]}}, "values": {"formation_energy_eV_per_atom": -1.365, "energy_above_hull_meV_per_atom": 0, "cohesive_energy_eV_per_atom": 3.58, "band_gap_eV": 5.84, "gap_is_direct": false, "least_direct_gap_eV": 5.91, "density_g_per_cm3": 3.21, "volume_Å3_per_atom": 22.98, "magnetic_order": "none", "formation_energy_with_spin_orbit_eV_per_atom": -1.348, "band_gap_with_spin_orbit_eV": 5.15, "least_direct_gap_with_spin_orbit_eV": 5.26, "dimensions_of_bonding": 3, "is_polar": false, "nearest_neighbours_Å": {"B–Cl": 1.85, "Na–Cl": 2.82, "Tl–Cl": 3.39}, "neighbours": {"Na": "6 Cl at 2.82 Å [NaCl₆ octahedron]", "Tl": "12 Cl (6 at 3.39 and 6 at 3.49 Å) [TlCl₁₂ cuboctahedron]", "B": "4 Cl (1 at 1.85 and 3 at 1.86 Å)", "Cl1": "1 B at 1.85 Å and 3 Tl at 3.49 Å", "Cl2": "1 B at 1.86 Å, 1 Na at 2.82 Å and 1 Tl at 3.39 Å"}, "lowest_mixture_of_other_formulas": [{"formula": "TlBCl4", "space_group": "P2/c", "share_of_atoms": 0.5, "formation_energy_eV_per_atom": -1.22, "structure_is_by_analogy": true}, {"formula": "BCl3", "space_group": "P6_3/m", "share_of_atoms": 0.333, "formation_energy_eV_per_atom": -1.172, "structure_is_from": "the Materials Project"}, {"formula": "NaCl", "space_group": "Fm-3m", "share_of_atoms": 0.167, "formation_energy_eV_per_atom": -2.147, "structure_is_from": "the Materials Project"}], "energy_above_that_mixture_meV_per_atom": -6}, "notes_on_the_results": {"notes": ["Through its 6 Cl, Na shares corners with 6 Tl and 6 B. Through its 12 Cl, Tl shares edges with 6 Tl and 6 B, and corners with 6 Na. Through its 4 Cl, B shares edges with 3 Tl, and corners with 3 Na.", "The relaxed crystal is itself among the listed phases, one from Alexandria.", "No moments survive from a start with parallel spins.", "The band gap is indirect, from a point near k = (0.19, 0.23, 0.61) to a point near k = (0, 0, 0.75). The least direct gap lies at the zone-boundary point k = (0, 0.5, 1). Here k is in the reciprocal axes of the conventional cell."], "on_the_method": {"known_error": "On compounds with a large volume per atom in our tests, it missed measured formation enthalpies by 0.06 eV per atom and volumes by 1.7% on average. Its competing phases and elements may have used any of our builds. Put on one zero, their energies agreed within 0.13 meV per atom in nine of ten, but about one magnetic run in fifty ended in another state."}}, "run_times": {"relaxation_and_ground_state": ["The learned potential PET-MAD, first guess at the structure, which DFT may not use (12 atoms): 12 s on 4 vCPUs (AMD EPYC).", "Our DFT code, r²SCAN+rVV10 single point, 2 runs (12 atoms): 9 s (25 k-points) and 13 s (32 k-points, spin-polarised) on 4 vCPUs (Intel Xeon).", "Our DFT code, r²SCAN+rVV10 relaxation (12 atoms, 32 k-points, 7 steps): 9 s on 4 vCPUs (AMD EPYC).", "Our DFT code, r²SCAN+rVV10 relaxation (12 atoms, 196 k-points, 2 steps): 9 s on 16 vCPUs (Intel Xeon).", "Our DFT code, r²SCAN+rVV10 single point with band energies, 2 runs (12 atoms, 32 k-points): 5 s (bands at 51 k-points) and 5 s (bands at 46 k-points) on 16 vCPUs.", "Our DFT code, r²SCAN+rVV10 single point with band energies (12 atoms, 32 k-points, bands at 30 k-points): 6 s on 4 vCPUs (AMD EPYC).", "Our DFT code, r²SCAN+rVV10+SOC single point with band energies, 2 runs (12 atoms, 25 k-points): 8 s (with a search for the band edges over many further k-points) and 14 s (bands at 12 k-points) on 16 vCPUs.", "Together these used 14 vCPU-minutes."]}}